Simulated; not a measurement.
{"formula": "SrMnRuAs2", "space_group": "I-4m2", "property": "orbital make-up of the electronic states", "method": {"name": "r²SCAN, with Löwdin's projections of the states", "program": "our DFT code", "known_error": "In our tests on 61 crystals, our DFT code and VASP agreed within 0.05 eV on a centre and 1 point on a share nine times in ten, but another choice of orbitals often changes a share by 10 to 60% of itself, and typically moves a centre by 0.1 eV, or by 0.3 for an early metal's d and 0.7 for a metal's p."}, "notes": ["Our DFT code projects the states on free atoms' orbitals, made orthogonal by Löwdin's method, and our own script averages over energy, so counts and shares are approximate.", "A shell's centre is the mean energy of the middle 80% of its filled states, over all its element's atoms, and its marks are the means around their 10% and 90% points. Its count includes its share of the bonds, so a formally empty shell has one too.", "Energies are from the Fermi level, and states are counted down to −12 eV, or −17 for As 4s and As 4p. A shell may have gaps between its marks, so its centre is a mean and needn't be a level. Weight in a distant band can pull a mark far out, and the centre too.", "Densities of states are of both spins, and are converged to about 5%, except beside narrow peaks and in dips. Those at the Fermi level are averaged over about 0.1 eV, so beside a steep edge they take in its tail.", "The rest of the states lies in shells that aren't named, such as most elements' outer s, or in no orbital, as between the atoms. Most metals' empty p shells aren't projected on, so their neighbours' counts and shares take in part of that weight.", "The empty d shell of Sr is projected on for the shares, and not for the counts.", "The d shell of Sr is wide enough to take in part of the neighbours' states, so its weight at the Fermi level can be too high.", "The remaining notes are on the crystal's structure and ground state.", "r²SCAN can give a metal moments that are too large, or that the real one lacks, and can choose the wrong order."], "caution": "The crystal's structure or ground state is in some doubt; see the notes after the results.", "values": {"filled_shells": {"Mn 3d": {"electrons_per_atom": 5.7, "centre_eV": -2.99, "lower_mark_eV": -4.8, "upper_mark_eV": -1.1}, "Ru 4d": {"electrons_per_atom": 7.5, "centre_eV": -2.62, "lower_mark_eV": -5.0, "upper_mark_eV": -0.7}, "As 4s": {"electrons_per_atom": 1.7, "centre_eV": -11.75, "lower_mark_eV": -12.3, "upper_mark_eV": -7.5}, "As 4p": {"electrons_per_atom": 4.0, "centre_eV": -3.85, "lower_mark_eV": -5.5, "upper_mark_eV": -1.2}}, "states_at_the_fermi_level_per_eV_per_atom": 0.44, "mean_states_per_eV_per_atom_in_ranges_from_the_fermi_level": {"−1.5 to 0 eV": 0.59, "−0.3 to 0 eV": 0.5, "0 to 0.3 eV": 0.49, "0 to 1.5 eV": 0.59}, "shares_at_the_fermi_level_percent": {"Ru 4d": 38, "As 4p": 25, "Mn 3d": 17, "Sr 4d": 12, "As 4s": 2, "the rest": 6}, "states_at_the_fermi_level_per_eV_per_atom_of_its_element": {"Sr 4d": 0.27, "Mn 3d": 0.37, "Ru 4d": 0.83, "As 4s": 0.026, "As 4p": 0.28}}, "structure": {"cell": {"a": 4.011, "c": 12.456}, "sites": [["Sr", "2a", 0, 0, 0], ["Mn", "2c", 0, 0.5, 0.25], ["Ru", "2d", 0, 0.5, 0.75], ["As", "4e", 0, 0, 0.3653]], "relaxed_in": "r²SCAN", "starting_structure": "a calculated one from the Open Quantum Materials Database"}, "ground_state": {"method": "r²SCAN", "program": "our DFT code", "energy_above_hull_meV_per_atom": 104, "magnetic_order": "antiferromagnetic"}, "notes_on_the_results": {"notes": ["Within 1.5 eV of the Fermi level the density of states, per eV and atom and averaged over about 0.1 eV, is highest (0.88) at −1.45 eV. Within 1.5 eV of the Fermi level it is lowest (0.44) at +0.85 eV.", "The remaining notes are on the crystal's structure and ground state.", "In its magnetic order, a distortion strains the crystal by up to 0.4% and shifts atoms by up to 0.02 Å, which is averaged out in the structure that is given."]}, "run_times": {"this_property": ["Our DFT code, r²SCAN single point with density of states, 2 runs (10 atoms, 405 k-points, 2,601-point k-mesh for the density of states, spin-polarised): 1.8 to 2.8 min each on 16 vCPUs (AMD EPYC).", "Of these, the runs added for the analysis of the shells (methods run: r²SCAN) used 29 vCPU-minutes.", "Of these, the runs added for the analysis of the Fermi level (methods run: r²SCAN) used 45 vCPU-minutes.", "A calculation may also rest on runs that weren't added for it."]}}